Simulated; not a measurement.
{"material": "amorphous SiO₂/largely crystalline HfO₂ with an oxide layer of 50% La and 50% Tm", "family": "dipole layers between amorphous silica and largely crystalline hafnia", "design": {"dopant": "La", "codopant": "Tm", "share": 50}, "added_cations_1e14_per_cm2": {"La": 3.63, "Tm": 3.63}, "method": "Learned potentials made this structure. NEP89 quenched the two films, and PET-MAD relaxed them, and then, with every mass set to 25 u, melted the middle of the stack at 5000 K, held it at 3200 K for 4.5 ps, cooled it to 1400 K in 9 ps and then to 100 K, and relaxed it. r²SCAN in our DFT code at 500 eV (PAW, Γ point, dipole correction) then relaxed it for up to 12 steps, towards 0.12 eV/Å. Atoms tagged 0 stayed where the potentials put them, and those tagged 2 moved as one body. The undoped stacks' and crystalline oxides' values were calculated beforehand in our DFT code, with the same PAW files. A threshold shift is the vacuum step of a blank, which is the same stack with a layer of HfO₂, less this stack's. The learned potential is poor for open 4f shells, so it melted Lu in place of Tm, and only the DFT relaxation tells the two apart. There Tm is trivalent, with its 4f electrons held in the core, so their levels are left out of the gap.", "check_against_measurements": "This method missed its check: for six elements, differences between mean shifts were 0.32 V off, where 0.25 was allowed and predicting no change gives 0.44. That supports a large change's direction, and not its size. The other quantities are unchecked. No measured shift was compared for Tm.", "limits": "There is no silicon channel, gate metal or fixed charge, and the layer was put at the interface by hand. The potentials have no explicit long-range electrostatics. PET-MAD's energies favour large dipoles more than r²SCAN's do, so it probably exaggerates differences between layers. The slab's free faces can set its gap. The melt's height is fixed by an assumed volume for each oxide, which the added thickness mostly repeats.", "note": "This is one small glass. Its step scatters from glass to glass by 0.6 to 1.2 V, depending on the layer, so only the mean of many is a prediction. A state's shares are as our DFT code divides it among the atoms, and another division would give other shares.", "caution": "Some of these results are doubtful; see the notes after them.", "zero_of_the_shifts": "The blank only adds HfO₂ to HfO₂, which should shift nothing, yet its vacuum step lies 0.26 ± 0.05 V from that of the stack with no layer, for an unknown cause. So the zero of these shifts is unsure by about that much, and those from the blank were mostly more negative than the measured ones.", "threshold_shift_of_all_cells_V": {"mean": -0.441, "standard_error": 0.075, "cells": 128, "mean_from_the_stack_with_no_layer": -0.177}, "r2SCAN": {"vacuum_step_hafnia_less_silica_eV": -0.644, "slab_gap_eV": 4.376, "highest_filled_state_shares": {"O": 0.95, "Si": 0.0, "Hf": 0.05, "La": 0.0, "Tm": 0.0}, "lowest_empty_state_shares": {"O": 0.62, "Si": 0.11, "Hf": 0.07, "La": 0.08, "Tm": 0.13}, "threshold_shift_V": -0.651, "largest_force_left_eV_per_angstrom": 0.063, "dopants": {"La": {"effective_coordination_number": 5.28, "oxygen_bond_angstrom": 2.416, "share_of_its_oxygens_on_Si": 0.48, "share_of_its_oxygens_on_Hf": 0.7}, "Tm": {"effective_coordination_number": 5.53, "oxygen_bond_angstrom": 2.227, "share_of_its_oxygens_on_Si": 0.42, "share_of_its_oxygens_on_Hf": 0.68}}, "Si_O_Si_bridges": 40, "oxygens_on_one_Si": 16, "O_O_bonds": 0}, "structure_from_the_learned_potentials": {"cell_angstrom": [10.5, 10.5, 29.0], "elements": "O O Si O O O O Si O O O Si O O O Si O Si Si O O O O O O O Si O Si Si O O O Si O O Si O Si O Si O O O O Si O O Si O Si O O O O Si O O Si O O Si Si O O Si Si O Si Si O O O O Hf O O O O O O O O O Hf Hf O Hf Hf O O Hf O Hf O O O Hf O Hf Hf O O O O O O Hf Hf O O O Hf Hf O O Hf O Hf O O Hf O O O Hf O O O O Hf Hf O Hf O O O Hf O O O O Hf Hf O La La O O O O Tm O O Tm O O O O Tm Tm La La O", "tags": "10001001100001100100101100100110101011111001100111110011100001001111001122121112221222121112211211212121222122111212121122221221111222112111212111111111111111111111", "positions_angstrom": [[6.259, 8.602, 9.856], [10.329, 9.98, 5.409], [3.38, 1.358, 6.112], [6.757, 5.049, 8.306], [0.875, 9.477, 9.817], [6.169, 8.656, 5.608], [4.841, 9.188, 7.791], [1.652, 2.398, 11.343], [5.881, 0.826, 13.007], [3.032, 5.545, 5.184], [8.821, 7.913, 5.485], [7.364, 7.682, 6.152], [7.902, 3.769, 6.337], [8.717, 7.347, 10.154], [4.42, 4.73, 13.559], [0.332, 0.782, 6.227], [10.494, 8.426, 7.517], [5.634, 4.849, 12.476], [10.331, 9.633, 8.606], [9.469, 2.91, 8.333], [9.485, 4.975, 10.456], [4.723, 3.605, 8.933], [4.771, 6.554, 8.849], [5.118, 1.17, 9.867], [10.488, 4.592, 6.629], [1.016, 7.548, 5.218], [10.18, 3.748, 9.631], [3.54, 8.05, 5.846], [9.413, 3.357, 6.772], [4.753, 8.182, 9.117], [8.121, 10.008, 12.234], [0.295, 0.471, 7.831], [0.15, 2.628, 10.684], [10.304, 8.426, 5.887], [3.364, 8.41, 9.994], [1.853, 0.997, 5.791], [1.817, 8.424, 10.633], [9.873, 6.72, 12.537], [6.441, 2.199, 13.704], [6.55, 6.105, 12.948], [1.506, 10.276, 13.098], [9.912, 2.078, 5.905], [6.963, 6.157, 5.848], [5.457, 5.112, 10.883], [0.981, 4.538, 9.085], [3.625, 4.202, 5.95], [1.872, 6.428, 7.349], [1.913, 8.933, 12.199], [7.794, 8.287, 9.251], [2.732, 2.341, 10.145], [5.393, 5.053, 9.257], [1.485, 0.953, 12.021], [3.558, 1.579, 7.719], [3.666, 2.724, 5.26], [6.437, 3.408, 12.598], [4.037, 2.128, 9.184], [2.014, 3.492, 12.475], [4.324, 0.111, 5.645], [2.386, 6.914, 5.865], [5.187, 4.408, 6.317], [7.48, 7.823, 7.752], [9.9, 6.512, 10.958], [4.714, 9.126, 6.19], [2.556, 3.998, 7.173], [0.935, 7.036, 10.514], [7.175, 6.454, 14.397], [3.173, 7.618, 15.491], [0.123, 10.039, 13.928], [6.7, 4.818, 6.694], [1.29, 4.928, 7.585], [2.386, 6.482, 14.567], [8.723, 9.687, 9.114], [6.425, 5.587, 23.752], [1.175, 8.341, 21.991], [4.7, 5.52, 19.655], [1.166, 5.613, 21.8], [9.79, 9.144, 16.169], [4.741, 4.424, 17.851], [3.122, 1.569, 19.628], [4.678, 8.343, 21.98], [4.677, 0.368, 21.795], [6.425, 0.337, 23.747], [9.801, 9.633, 20.066], [2.922, 5.588, 23.746], [9.927, 9.461, 22.289], [8.173, 1.624, 23.384], [10.031, 4.481, 20.034], [8.174, 6.873, 23.382], [1.374, 0.555, 19.647], [5.444, 1.412, 18.048], [1.301, 4.291, 18.115], [4.675, 1.626, 23.378], [4.673, 3.092, 21.989], [4.657, 0.207, 19.529], [7.042, 3.457, 16.343], [9.924, 8.026, 23.816], [8.307, 7.351, 17.866], [8.348, 0.66, 19.798], [6.422, 8.028, 23.804], [2.616, 8.252, 18.275], [4.674, 6.878, 23.373], [8.159, 10.284, 18.004], [6.422, 2.778, 23.813], [3.01, 6.801, 19.587], [1.17, 3.089, 21.989], [9.922, 5.584, 23.752], [8.18, 8.338, 21.991], [9.666, 8.701, 18.142], [9.92, 4.208, 22.282], [9.921, 2.776, 23.809], [5.951, 6.837, 18.965], [1.337, 1.698, 17.726], [2.349, 4.443, 14.205], [2.921, 4.209, 22.282], [6.492, 10.103, 20.143], [2.928, 8.028, 23.803], [9.065, 3.668, 15.418], [9.928, 0.336, 23.761], [10.204, 2.944, 18.214], [9.302, 4.475, 17.21], [2.922, 2.777, 23.809], [2.928, 9.46, 22.278], [8.18, 0.362, 21.804], [4.676, 5.613, 21.796], [10.212, 1.687, 19.854], [1.173, 1.624, 23.381], [2.929, 0.336, 23.746], [6.621, 10.449, 15.717], [0.617, 7.215, 18.61], [4.3, 9.415, 18.009], [7.135, 1.495, 17.034], [6.424, 4.209, 22.283], [8.171, 3.085, 21.989], [1.171, 6.875, 23.38], [8.081, 2.355, 18.703], [6.265, 4.364, 20.209], [8.172, 5.612, 21.8], [1.28, 5.565, 19.648], [2.945, 4.314, 20.111], [2.853, 9.55, 20.109], [1.17, 0.366, 21.8], [3.691, 7.01, 16.918], [6.431, 9.461, 22.278], [5.218, 4.259, 15.93], [7.764, 7.94, 14.611], [6.167, 8.157, 17.086], [7.987, 5.377, 19.126], [8.429, 5.454, 14.648], [5.324, 2.361, 14.895], [1.113, 9.738, 18.118], [3.207, 3.67, 15.818], [0.898, 0.07, 16.066], [4.392, 8.499, 14.882], [7.985, 2.045, 14.216], [4.687, 0.096, 14.64], [9.549, 1.913, 16.422], [6.07, 6.086, 15.563], [1.961, 8.566, 16.067], [2.522, 0.224, 14.321], [8.378, 10.053, 14.257], [3.026, 3.102, 18.117], [7.103, 0.647, 10.835], [10.324, 7.033, 14.69], [0.404, 4.382, 14.775]]}, "structure_after_r2SCAN": {"cell_angstrom": [10.5, 10.5, 29.0], "elements": "O O Si O O O O Si O O O Si O O O Si O Si Si O O O O O O O Si O Si Si O O O Si O O Si O Si O Si O O O O Si O O Si O Si O O O O Si O O Si O O Si Si O O Si Si O Si Si O O O O Hf O O O O O O O O O Hf Hf O Hf Hf O O Hf O Hf O O O Hf O Hf Hf O O O O O O Hf Hf O O O Hf Hf O O Hf O Hf O O Hf O O O Hf O O O O Hf Hf O Hf O O O Hf O O O O Hf Hf O La La O O O O Tm O O Tm O O O O Tm Tm La La O", "tags": "10001001100001100100101100100110101011111001100111110011100001001111001122121112221222121112211211212121222122111212121122221221111222112111212111111111111111111111", "positions_angstrom": [[6.252, 8.523, 9.842], [10.329, 9.98, 5.409], [3.38, 1.358, 6.112], [6.757, 5.049, 8.306], [0.871, 9.428, 9.804], [6.169, 8.656, 5.608], [4.841, 9.188, 7.791], [1.705, 2.255, 11.2], [5.896, 0.611, 12.691], [3.032, 5.545, 5.184], [8.821, 7.913, 5.485], [7.364, 7.682, 6.152], [7.902, 3.769, 6.337], [8.742, 7.278, 10.077], [4.537, 4.527, 13.485], [0.332, 0.782, 6.227], [10.494, 8.426, 7.517], [5.679, 4.682, 12.338], [10.331, 9.633, 8.606], [9.469, 2.91, 8.333], [9.499, 4.907, 10.469], [4.723, 3.605, 8.933], [4.754, 6.535, 8.752], [5.283, 1.165, 9.72], [10.488, 4.592, 6.629], [1.016, 7.548, 5.218], [10.204, 3.714, 9.622], [3.54, 8.05, 5.846], [9.413, 3.357, 6.772], [4.768, 8.152, 9.085], [8.167, 9.782, 11.938], [0.295, 0.471, 7.831], [0.191, 2.539, 10.603], [10.304, 8.426, 5.887], [3.359, 8.356, 9.916], [1.853, 0.997, 5.791], [1.823, 8.327, 10.545], [9.91, 6.722, 12.466], [6.453, 1.957, 13.425], [6.676, 5.876, 12.759], [1.547, 10.147, 12.929], [9.912, 2.078, 5.905], [6.963, 6.157, 5.848], [5.366, 5.108, 10.82], [0.998, 4.507, 9.078], [3.625, 4.202, 5.95], [1.872, 6.428, 7.349], [1.969, 8.782, 12.112], [7.793, 8.259, 9.26], [2.802, 2.208, 10.048], [5.366, 5.058, 9.207], [1.553, 0.802, 11.836], [3.558, 1.579, 7.719], [3.666, 2.724, 5.26], [6.428, 3.202, 12.342], [4.131, 2.095, 9.138], [2.122, 3.345, 12.29], [4.324, 0.111, 5.645], [2.386, 6.914, 5.865], [5.187, 4.408, 6.317], [7.48, 7.823, 7.752], [9.915, 6.467, 10.902], [4.714, 9.126, 6.19], [2.556, 3.998, 7.173], [0.94, 6.951, 10.4], [7.308, 6.178, 14.206], [3.245, 7.342, 15.12], [0.136, 10.002, 13.696], [6.7, 4.818, 6.694], [1.29, 4.928, 7.585], [2.412, 6.216, 14.23], [8.724, 9.665, 9.079], [6.49, 5.15, 23.367], [1.24, 7.904, 21.606], [4.782, 5.181, 19.302], [1.232, 5.176, 21.415], [9.886, 8.801, 15.85], [4.822, 4.11, 17.534], [3.181, 1.18, 19.345], [4.744, 7.906, 21.594], [4.743, -0.07, 21.41], [6.49, -0.1, 23.362], [9.839, 9.21, 19.71], [2.988, 5.151, 23.361], [9.993, 9.024, 21.904], [8.238, 1.187, 22.999], [10.118, 4.053, 19.649], [8.239, 6.436, 22.996], [1.449, 0.172, 19.312], [5.425, 1.12, 17.704], [1.394, 3.917, 17.743], [4.74, 1.188, 22.993], [4.739, 2.654, 21.604], [4.71, -0.166, 19.171], [7.118, 3.143, 16.011], [9.99, 7.588, 23.431], [8.419, 6.962, 17.477], [8.407, 0.254, 19.429], [6.488, 7.591, 23.418], [2.685, 7.892, 17.899], [4.74, 6.44, 22.988], [8.198, 9.901, 17.63], [6.488, 2.341, 23.428], [3.072, 6.42, 19.187], [1.236, 2.651, 21.603], [9.987, 5.146, 23.367], [8.246, 7.9, 21.606], [9.741, 8.329, 17.805], [9.985, 3.77, 21.896], [9.987, 2.339, 23.424], [6.043, 6.504, 18.647], [1.43, 1.34, 17.424], [2.398, 4.189, 14.037], [2.986, 3.772, 21.896], [6.544, 9.703, 19.739], [2.993, 7.59, 23.418], [9.131, 3.324, 15.102], [9.993, -0.102, 23.376], [10.295, 2.584, 17.898], [9.371, 4.093, 16.899], [2.987, 2.34, 23.424], [2.993, 9.023, 21.893], [8.246, -0.075, 21.418], [4.741, 5.176, 21.411], [10.264, 1.263, 19.488], [1.238, 1.187, 22.996], [2.994, -0.101, 23.36], [6.664, 10.172, 15.388], [0.7, 6.826, 18.184], [4.353, 9.095, 17.616], [7.141, 1.201, 16.732], [6.49, 3.772, 21.898], [8.236, 2.647, 21.604], [1.237, 6.438, 22.995], [8.129, 1.97, 18.367], [6.326, 3.97, 19.831], [8.237, 5.175, 21.415], [1.364, 5.181, 19.26], [3.023, 3.932, 19.735], [2.931, 9.142, 19.729], [1.235, -0.071, 21.415], [3.773, 6.685, 16.52], [6.496, 9.023, 21.893], [5.283, 3.982, 15.626], [7.826, 7.676, 14.439], [6.29, 7.871, 16.775], [8.051, 4.996, 18.768], [8.546, 5.153, 14.402], [5.366, 2.067, 14.632], [1.171, 9.367, 17.794], [3.277, 3.342, 15.572], [0.936, -0.168, 15.806], [4.442, 8.202, 14.466], [8.021, 1.778, 13.838], [4.745, -0.198, 14.318], [9.638, 1.55, 16.073], [6.216, 5.789, 15.366], [2.032, 8.273, 15.712], [2.563, 0.058, 14.156], [8.443, 9.761, 13.968], [3.155, 2.715, 17.811], [7.285, 0.699, 10.68], [10.424, 6.718, 14.64], [0.475, 4.073, 14.545]]}, "notes_on_the_results": {"known_limit": "Where our DFT code holds a lanthanide's 4f shell in the core, it uses pslibrary's PAW files with an added f projector. That projector was set by agreement with VASP, so a repeat in VASP isn't wholly independent. "}, "run_times": ["melt and quench of 2 cells with the learned potential PET-MAD, 64 runs (164 atoms): 2,121 to 5,505 s each on 4 vCPUs (AMD EPYC, Intel Xeon).", "r²SCAN relaxation in our DFT code, 128 runs (164 atoms): 119 to 1,366 s each on 16 vCPUs (AMD EPYC, Intel Xeon).", "HSE06 single point in our DFT code, 4 runs (164 atoms): 464 to 1,400 s each on 16 vCPUs (AMD EPYC, Intel Xeon)."]}